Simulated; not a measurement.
{"formula": "CaLaFeWO6", "space_group": "P1", "property": "dielectric response", "method": {"name": "r²SCAN+U (U = 2.5 eV on Fe and 3 eV on W) finite displacements for the vibrations and the Born charges, by forces and Berry phases, and HSE06 perturbation theory for the electronic permittivity, at 0 K, in its magnetic order", "program": "dft", "known_error": "In our tests of this method on magnetic insulators in which HSE06 gave a value, most of them with a U, the electronic permittivity was typically 5% from the measured one (12 crystals, whose mean errors reached 10%), and the static one typically 7% (15, many measured at room temperature, whose mean errors reached 21%), but no tested crystal had a moment on a 4d or 5d metal."}, "notes": ["Perturbation theory here doesn't take r²SCAN with spin, so the electronic permittivity is HSE06's, on the same structure.", "The indices and the reflectance, at normal incidence, hold well below the gap and above the vibrations, and the polarisability is by Clausius and Mossotti's relation. A single permittivity is a mean over directions, and the single index and the reflectance follow from the mean electronic permittivity. The principal indices are listed lowest first, and the birefringence is their spread.", "Tensors have x along a and y in the plane of a and b, and a Born tensor is that of the atom at its site's listed position, with a row for each direction of the field. An element's sites are numbered in the structure's order.", "The listed frequencies are harmonic, at Γ and transverse, with each degenerate set given once. Stability away from Γ wasn't calculated.", "The static permittivity is for a cell that keeps its shape, so it leaves out any part from a piezoelectric strain.", "The values leave out spin–orbit coupling.", "The remaining notes are on the crystal's structure and ground state.", "The gap in r²SCAN+U may be too narrow, but a U on Mo or W can also open a gap in a crystal that is really a metal.", "The magnetic orders were compared without spin–orbit coupling, which is strong on W, and can change which is lowest.", "r²SCAN+U can choose the wrong magnetic order, or give one to a crystal that really has none."], "caution": "Some of these results are doubtful; see the notes after them.", "values": {"static_permittivity": 22.8, "electronic_permittivity": 4.82, "ionic_permittivity": 17.9, "refractive_index": 2.2, "principal_refractive_indices": [2.183, 2.193, 2.212], "birefringence": 0.029, "reflectance_below_the_gap": 0.14, "electronic_polarisability_Å3_per_formula_unit": 16.7, "static_permittivity_tensor": [[20.5, 0.1, 0.9], [0.1, 20.9, 0.3], [0.9, 0.3, 26.9]], "electronic_permittivity_tensor": [[4.81, -0.04, -0.04], [-0.04, 4.85, 0.02], [-0.04, 0.02, 4.8]], "born_charges_e": [{"site": "Ca1", "mean": 2.49, "tensor": [[2.51, -0.12, -0.12], [-0.09, 2.5, 0.08], [0.06, 0.18, 2.46]]}, {"site": "Ca2", "mean": 2.49, "tensor": [[2.51, 0.11, -0.08], [0.09, 2.51, -0.04], [0.09, -0.2, 2.46]]}, {"site": "La1", "mean": 4.34, "tensor": [[4.36, 0.28, -0.25], [0.34, 4.27, 0.06], [0.15, -0.26, 4.38]]}, {"site": "La2", "mean": 4.33, "tensor": [[4.38, -0.26, -0.27], [-0.35, 4.24, 0.07], [0.1, 0.23, 4.36]]}, {"site": "Fe1", "mean": 2.55, "tensor": [[2.73, 0.18, 0.31], [0.55, 2.63, 0.16], [-0.06, 0.05, 2.28]]}, {"site": "Fe2", "mean": 2.57, "tensor": [[2.55, 0.59, 0.4], [0.25, 2.93, 0.21], [0.02, -0.05, 2.24]]}, {"site": "W1", "mean": 6.03, "tensor": [[5.69, -0.26, 0.36], [-0.26, 5.62, -0.19], [0.22, -0.15, 6.79]]}, {"site": "W2", "mean": 6.01, "tensor": [[5.73, 0.12, 0.23], [0.04, 5.53, 0.24], [0.22, 0.13, 6.78]]}, {"site": "O1", "mean": -2.56, "tensor": [[-1.85, 0.06, -0.33], [0.11, -1.93, -0.29], [-0.53, -0.27, -3.88]]}, {"site": "O2", "mean": -2.5, "tensor": [[-2.46, -0.91, 0.32], [-0.88, -3.08, 0.16], [0.34, 0.19, -1.97]]}, {"site": "O3", "mean": -2.49, "tensor": [[-2.93, -0.96, -0.15], [-0.83, -2.56, 0.27], [0.01, 0.3, -1.98]]}, {"site": "O4", "mean": -2.54, "tensor": [[-3.09, 0.74, 0.51], [0.7, -2.48, -0.02], [0.48, 0.1, -2.04]]}, {"site": "O5", "mean": -2.61, "tensor": [[-2.39, 0.81, 0.1], [0.75, -3.36, -0.84], [0.04, -0.78, -2.08]]}, {"site": "O6", "mean": -2.7, "tensor": [[-2.59, -0.16, -0.68], [-0.21, -1.64, 0.12], [-0.68, 0.26, -3.87]]}, {"site": "O7", "mean": -2.6, "tensor": [[-1.9, -0.13, -0.47], [-0.14, -2.02, 0.29], [-0.59, 0.38, -3.87]]}, {"site": "O8", "mean": -2.5, "tensor": [[-2.46, 0.83, 0.53], [0.74, -2.99, -0.22], [0.46, -0.18, -2.03]]}, {"site": "O9", "mean": -2.45, "tensor": [[-2.95, 0.75, -0.02], [0.71, -2.35, -0.43], [-0.03, -0.36, -2.04]]}, {"site": "O10", "mean": -2.58, "tensor": [[-2.94, -0.92, 0.28], [-0.78, -2.77, -0.08], [0.44, -0.06, -2.02]]}, {"site": "O11", "mean": -2.62, "tensor": [[-2.39, -0.86, -0.04], [-0.85, -3.41, 0.65], [-0.08, 0.64, -2.08]]}, {"site": "O12", "mean": -2.68, "tensor": [[-2.53, 0.1, -0.62], [0.11, -1.64, -0.19], [-0.67, -0.17, -3.86]]}], "infrared_active_frequencies_cm-1": [69, 85, 106, 116, 128, 132, 136, 139, 146, 154, 154, 160, 166, 169, 192, 201, 202, 209, 214, 221, 224, 230, 233, 236, 243, 260, 264, 273, 280, 286, 288, 296, 309, 323, 336, 339, 351, 355, 370, 380, 390, 405, 422, 423, 457, 513, 522, 536, 547, 548, 565, 569, 585, 608, 675, 757, 764], "permittivity_that_each_adds": [0.07, 0.07, 0.01, 0.69, 0.3, 0.55, 0.86, 0.21, 0.11, 0.69, 1.16, 0.27, 1.07, 0.08, 0.42, 0.06, 0.07, 0.77, 0.28, 0.03, 0.51, 0.86, 0.57, 0.82, 0.32, 0.08, 0.77, 0.21, 0.18, 0.08, 0.39, 1.03, 0.39, 0.62, 0.27, 0.46, 0.1, 0.75, 0.19, 0.08, 0.01, 0.01, 0.01, 0.02, 0.04, 0.13, 0.34, 0.07, 0.11, 0.23, 0.0, 0.06, 0.43, 0.03, 0.0, 0.0, 0.0], "other_optical_frequencies_cm-1": [], "highest_polar_longitudinal_frequency_cm-1": 765}, "structure": {"cell": {"a": 5.549, "b": 5.737, "c": 7.852, "alpha": 90.44, "beta": 90.44, "gamma": 91.84}, "sites": [["Ca", "1a", 0, 0, 0], ["Ca", "1a", 0.49, 0.3884, 0.4944], ["La", "1a", 0.4642, 0.4913, 0], ["La", "1a", 0.9483, 0.8971, 0.5006], ["Fe", "1a", 0.4726, 0.9445, 0.2471], ["Fe", "1a", 0.9724, 0.4453, 0.7486], ["W", "1a", 0.4714, 0.9479, 0.7497], ["W", "1a", 0.9774, 0.4418, 0.2506], ["O", "1a", 0.075, 0.4695, 0.4825], ["O", "1a", 0.1733, 0.7361, 0.1956], ["O", "1a", 0.1773, 0.746, 0.7977], ["O", "1a", 0.2634, 0.2462, 0.2027], ["O", "1a", 0.2739, 0.2251, 0.8046], ["O", "1a", 0.3798, 0.976, 0.5147], ["O", "1a", 0.5777, 0.9226, 0.9803], ["O", "1a", 0.6605, 0.6621, 0.6915], ["O", "1a", 0.6871, 0.6338, 0.2955], ["O", "1a", 0.7604, 0.1574, 0.6978], ["O", "1a", 0.7728, 0.1528, 0.2983], ["O", "1a", 0.8877, 0.4112, 0.0148]], "relaxed_in": "r²SCAN+U (U = 2.5 eV on Fe and 3 eV on W)", "starting_structure": "a calculated one from the Materials Project"}, "ground_state": {"method": "r²SCAN+U", "program": "dft", "energy_above_hull_meV_per_atom": 51, "magnetic_order": "ferrimagnetic"}, "notes_on_the_results": {"notes": ["Of the 17.9 that the ions add to the mean permittivity, 1.16 comes from the vibration at 154 cm⁻¹ (kinetic energy 46% Ca, 26% O and 15% La). The lowest vibration that adds 0.1 or more is at 116 cm⁻¹ (35% W, 24% La, 20% O and 13% Fe), and adds 0.69. The polar vibrations' mean frequency, weighted by what each adds and taken over inverse squares, is 196 cm⁻¹.", "The lowest optical vibration's kinetic energy is 40% La, 37% W and 14% O, and the highest one's 100% O.", "Where the gap without exact exchange is narrow or closed, as it is here, HSE06's electronic permittivity can be far off.", "For comparison, the crystal was relaxed again and calculated wholly in PBEsol, with a U of 3.5 eV on Fe and 6.2 eV on W. Its volume there is 1.2% smaller. Its gap on the k-mesh is then 1.82 eV. That gives a mean electronic permittivity of 5.28 and a static one of 23.6, with the lowest vibration at 66 cm⁻¹. That relaxation, and any run in PBEsol with phonons or Berry phases, count in this record's times, but not in its values.", "The remaining notes are on the crystal's structure and ground state.", "The lowest calculated mixture of competing phases rests on the fitted energy of Fe, with which that metal's compounds are usually off by 0.1 eV for each of its atoms, and seldom by over 0.3. Alloys and other metal-rich compounds of Fe are left out in r²SCAN+U, and one of them might lower the mixture.", "Its opposed Fe and W moments are equal, as in an antiferromagnet, and it counts as ferrimagnetic only because no symmetry relates their sites."]}, "run_times": {"this_property": ["r²SCAN+U finite-difference Γ-point phonons with their ground state (20 atoms, 96 k-points, spin-polarised): 47 min on 16 vCPUs (AMD EPYC).", "r²SCAN+U single point with Berry-phase polarisation, 121 runs (20 atoms, 245 k-points, spin-polarised): 49 s to 3.6 min each on 16 vCPUs, summing to 3.2 h.", "HSE06 single point (20 atoms, 36 k-points, spin-polarised): 22 min on 16 vCPUs (Intel Xeon).", "HSE06 DFPT permittivity and Born charges with their ground state (20 atoms, 36 k-points, further k-points of its own for the field's response, spin-polarised): 8.5 min on 32 vCPUs (AMD EPYC).", "PBEsol+U single point, 4 runs (20 atoms, spin-polarised): from 21 s (24 k-points, light settings) to 1.7 min (150 k-points) on 4 vCPUs, summing to 4.3 min.", "PBEsol+U single point (20 atoms, 24 k-points, spin-polarised, light settings): 3 s on one H100 GPU.", "PBEsol+U search for the lowest filling of the orbitals, 2 runs (20 atoms, 12 k-points, spin-polarised, light settings): 24 s to 1.8 min each on 4 vCPUs (AMD EPYC).", "PBEsol+U relaxation (20 atoms, 36 k-points, spin-polarised, 7 steps): 29 s on 16 vCPUs (AMD EPYC).", "PBEsol+U single point with band energies (20 atoms, 150 k-points, bands at 143 k-points, spin-polarised): 5 s on one H100 GPU.", "PBEsol+U single point with band energies (20 atoms, 150 k-points, bands at 30 k-points, spin-polarised): 85 s on 4 vCPUs (Intel Xeon 6975P-C).", "PBEsol+U DFPT Γ-point phonons, permittivity and Born charges with their ground state (20 atoms, 64 k-points, 64-point k-mesh for the field's response in a reduced basis, spin-polarised): 74 min on 16 vCPUs (AMD EPYC).", "Together these used 94 vCPU-hours and 8 s of an H100."]}}